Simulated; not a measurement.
{"formula": "YbBiCl6", "space_group": "C2", "property": "relaxed structure and formation energy", "method": {"name": "r²SCAN+rVV10", "program": "dft", "known_error": "On layered crystals in our tests, it missed measured formation enthalpies by 0.08 eV per atom and volumes by 1.9% on average. Its competing phases and elements may have used any of our builds. Put on one zero, their energies agreed within 0.13 meV per atom in nine of ten, but about one magnetic run in fifty ended in another state."}, "notes": ["The values with spin–orbit coupling rest on a further run, with no atom moved and the spins started along c. All the others leave it out. In our tests on four compounds of Pb, formation energies lay 0.12 eV per atom below measured enthalpies on average without the coupling, and 0.03 below with it.", "The hull is built from a list of measured and predicted phases of these elements, in the same method. Most of those were relaxed by a learned potential and then loosely by DFT, which in a few left the potential's cell as it was.", "Without spin–orbit coupling, which lowers free atoms of Tl, Pb, Bi and Po, the cohesive energy is too high.", "A label such as Cl1 counts that element's sites, in the structure's order.", "Through its 6 Cl, Yb shares edges with 3 Bi. Through its 6 Cl, Bi shares edges with 3 Yb.", "The formation energy is relative to fcc Yb, rhombohedral Bi and Cl₂ molecules.", "Our list of phases has no other structure of this formula, so none was compared.", "r²SCAN binds trivalent Yb too weakly, by about 0.6 eV for each Yb atom beyond its usual error, and divalent YbCl₂ by 0.4, in our tests against measurement. It also puts Yb's filled 4f levels too high, which narrows the gap of a compound of divalent Yb or closes it.", "Its gap is called direct or indirect in the zone of the magnetic cell, which is twice as large as the crystal's primitive cell and folds its bands.", "Beside the open 4f shell of trivalent Ce, Eu or Yb, the gap in r²SCAN+rVV10 usually opens at the 4f levels, and was 4 to 8 times too narrow in our tests on five oxides.", "r²SCAN+rVV10 can choose the wrong magnetic order, or give one to a crystal that really has none."], "structure": {"cell": {"a": 6.807, "b": 11.877, "c": 6.325, "beta": 111.14}, "sites": [["Yb", "2a", 0, 0, 0], ["Bi", "2a", 0, 0.6685, 0], ["Cl", "4c", 0.226, 0.8402, 0.2565], ["Cl", "4c", 0.2336, 0.007, 0.7524], ["Cl", "4c", 0.2529, 0.656, 0.7522]], "relaxed_in": "r²SCAN+rVV10", "before_relaxation": {"source": "a guess, made by putting other elements into another crystal's structure, and relaxing or resizing it with learned potentials", "space_group": "C2", "cell": {"a": 7.002, "b": 12.113, "c": 6.711, "beta": 110.33}, "sites": [["Yb", "2a", 0, 0, 0], ["Bi", "2a", 0, 0.6666, 0], ["Cl", "4c", 0.2063, 0.838, 0.2394], ["Cl", "4c", 0.2298, 0.0146, 0.7646], ["Cl", "4c", 0.2452, 0.6466, 0.7645]]}}, "values": {"formation_energy_eV_per_atom": -1.801, "energy_above_hull_meV_per_atom": 14, "cohesive_energy_eV_per_atom": 3.38, "band_gap_eV": 0.33, "gap_is_direct": false, "least_direct_gap_eV": 0.35, "density_g_per_cm3": 4.14, "volume_Å3_per_atom": 29.81, "magnetic_order": "antiferromagnetic", "kind_of_order_is_decided_in_this_method": true, "net_moment_μB_per_formula_unit": 0.0, "formation_energy_with_spin_orbit_eV_per_atom": -1.759, "band_gap_with_spin_orbit_eV": 0.32, "dimensions_of_bonding": 2, "is_polar": true, "nearest_neighbours_Å": {"Yb–Cl": 2.6, "Bi–Cl": 2.71}, "neighbours": {"Yb": "6 Cl (2 at 2.60 and 4 at 2.61 Å) [YbCl₆ octahedron, angles 86 to 93°]", "Bi": "6 Cl (4 at 2.71 and 2 at 2.72 Å) [BiCl₆ octahedron, angles 82 to 94°]", "Cl1": "1 Yb at 2.61 Å and 1 Bi at 2.71 Å", "Cl2": "1 Yb at 2.60 Å and 1 Bi at 2.71 Å", "Cl3": "1 Yb at 2.61 Å and 1 Bi at 2.72 Å"}, "shortest_distances_of_other_pairs_Å": {"Yb–Bi": 3.94}, "lowest_mixture_of_other_formulas": [{"formula": "BiCl3", "space_group": "Cmc2_1", "share_of_atoms": 0.5, "formation_energy_eV_per_atom": -1.23, "structure_is_from": "our own calculations"}, {"formula": "YbCl3", "space_group": "C2/m", "share_of_atoms": 0.5, "formation_energy_eV_per_atom": -2.401, "structure_is_by_analogy": true}], "energy_above_that_mixture_meV_per_atom": 14}, "notes_on_the_results": {"notes": ["DFT reaches this structure both by itself and after a learned potential has taken the relaxation's first steps. No distortion of lower symmetry was looked for, except any that an order of spins or orbitals brings, so the crystal may be unstable against one.", "The strongest bonds, judged by their lengths, form layers, and the shortest contact between those is Cl–Cl at 3.60 Å.", "Spin–orbit coupling changes the gap by at most a third, and on average narrows the direct gaps by under a third of the least one, so the bands are taken not to be inverted by it."]}, "run_times": {"relaxation_and_ground_state": ["The learned potential PET-MAD, first guess at the structure, which DFT may not use (8 atoms): 9 s on 4 vCPUs (AMD EPYC).", "r²SCAN+rVV10 single point, 7 runs (8 atoms): from 11 s (80 k-points, light settings) to 34 s (96 k-points, spin-polarised, light settings) on 4 vCPUs (AMD EPYC), summing to 2.9 min.", "r²SCAN+rVV10 single point, 8 runs (spin-polarised): from 11 s (16 atoms, 40 k-points, light settings) to 30 s (32 atoms, 24 k-points, light settings) on 16 vCPUs (AMD EPYC), summing to 2.3 min.", "r²SCAN+rVV10 relaxation, 7 runs (spin-polarised): from 10 s (8 atoms, 36 k-points, 3 steps) to 63 s (8 atoms, 192 k-points, 7 steps) on 16 vCPUs, summing to 4.3 min.", "r²SCAN+rVV10 single point with band energies, 4 runs (16 atoms, spin-polarised): from 25 s (32 k-points, bands at 14 k-points) to 98 s (96 k-points, bands at 190 k-points) on 16 vCPUs (AMD EPYC), summing to 4.4 min.", "r²SCAN+rVV10+SOC single point with band energies, 2 runs (16 atoms, 32 k-points): 49 s (with a search for the band edges over many further k-points) and 64 s (bands at 14 k-points) on 16 vCPUs (AMD EPYC).", "Together these used 3.6 vCPU-hours."]}}